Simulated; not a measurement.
{"formula": "V2O5", "space_group": "Pmmn", "property": "effective masses", "method": {"name": "r²SCAN+rVV10 without spin–orbit coupling or phonons, as the bare bands' conductivity masses, averaged over each edge's carriers at 300 K", "program": "The DFT code and BoltzTraP2 26.3.1", "known_error": "In our tests against HSE06 with spin–orbit coupling, r²SCAN's mean masses were 8% off for the electrons of 12 semiconductors and 13% off for the holes of nine, which were mostly too light."}, "notes": ["A carrier's mass is the harmonic mean over directions.", "The distance to the next band is the least at one k-point, among the states within 0.1 eV of the edge.", "Coordinates of k are in the reciprocal axes of the conventional cell.", "The remaining notes are on the crystal's structure and ground state.", "A real form can lie above another if it is made at high pressure or temperature. DFT can also misrank two forms, as r²SCAN puts rutile above anatase, and hcp Co above bcc.", "In our tests on thirteen oxides of pentavalent V, the gap in r²SCAN was from 13% narrower than the measured one to 30% wider, and more often wider."], "caution": "The crystal's structure or ground state is in some doubt; see the notes after the results.", "structure": {"origin_choice": 2, "cell": {"a": 3.535, "b": 11.563, "c": 4.222}, "sites": [["V", "4e", 0.25, 0.1018, 0.1119], ["O", "2a", 0.25, 0.25, 0.0065], ["O", "4e", 0.25, 0.1032, 0.4853], ["O", "4e", 0.25, 0.5687, 0.9962]], "relaxed_in": "r²SCAN+rVV10", "starting_structure": "a measured one from the Crystallography Open Database"}, "values": {"electron_mass_mₑ": 2.9, "electron_masses_by_direction_mₑ": {"along a": 1.7, "along b": 3.7, "along c": 5.7}, "electron_density_of_states_mass_mₑ": 3.1, "effective_density_of_conduction_states_at_300_K_per_cm3": 1.4e+20, "conduction_bottom_at": "Γ", "distance_to_the_next_conduction_band_eV": 0.0, "hole_mass_mₑ": 2.6, "hole_masses_by_direction_mₑ": {"along c": 1.1, "along a": 4.7, "along b": 13}, "hole_density_of_states_mass_mₑ": 5.5, "effective_density_of_valence_states_at_300_K_per_cm3": 3.2e+20, "valence_top_at": "near k = (0.47, 0, 0.5)", "distance_to_the_next_valence_band_eV": 0.0}, "ground_state": {"method": "r²SCAN+rVV10", "program": "dft", "energy_above_hull_meV_per_atom": 13, "magnetic_order": "none"}, "notes_on_the_results": {"notes": ["The remaining notes are on the crystal's structure and ground state.", "The crystal's relaxation began in space group Pmn2_1 with 14 atoms in the primitive cell, and ended within 0.03 Å of the higher symmetry of space group Pmmn.", "The crystal lies 13 meV per atom above another structure of this formula, one from our own calculations in space group P4/n."]}, "run_times": {"this_property": ["r²SCAN+rVV10 single point with band energies, 5 runs (14 atoms, 48 k-points): from 8 s (bands at 66 k-points) to 20 s (bands at 320 k-points) on 16 vCPUs, summing to 70 s.", "BoltzTraP2, band interpolation and Boltzmann transport (14 atoms, 8 bands, 534 irreducible k-points): 7 s on 4 vCPUs (AMD EPYC).", "Together these used 19 vCPU-minutes."]}}